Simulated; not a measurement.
{"formula": "Rb2TcI6", "space_group": "Fm-3m", "property": "effective masses", "method": {"name": "r²SCAN+rVV10 without spin–orbit coupling or phonons, as the bare bands' conductivity masses, averaged over each edge's carriers at 300 K", "program": "The DFT code and BoltzTraP2 26.3.1", "known_error": "We have no test on magnets, whose masses depend strongly on the functional."}, "notes": ["The distance to the next band is the least at one k-point, among the states within 0.1 eV of the edge.", "The masses are averaged over magnetic domains.", "Spin–orbit coupling on its heavy atoms can change the masses markedly.", "The moments are held in their order, which a real crystal may have lost at 300 K. Another order, even of nearly the same energy, can halve or double a heavy mass.", "The remaining notes are on the crystal's structure and ground state.", "Without a U, the gap in r²SCAN+rVV10 of a compound with moments on an open d shell can be several times too narrow.", "With spin–orbit coupling a gap in r²SCAN+rVV10 is usually too narrow, so it needn't be nearer the real one than the gap without.", "r²SCAN+rVV10 can choose the wrong magnetic order, or give one to a crystal that really has none."], "caution": "Some of these results are doubtful; see the notes after them.", "structure": {"cell": {"a": 11.253}, "sites": [["Rb", "8c", 0.25, 0.25, 0.25], ["Tc", "4a", 0, 0, 0], ["I", "24e", 0.2432, 0, 0]], "relaxed_in": "r²SCAN+rVV10", "starting_structure": "a calculated one from the Materials Project"}, "values": {"electron_mass_mₑ": 1.2, "electron_density_of_states_mass_mₑ": 2.0, "effective_density_of_conduction_states_at_300_K_per_cm3": 6.8e+19, "distance_to_the_next_conduction_band_of_its_spin_eV": 0.16, "hole_mass_mₑ": 1.0, "hole_density_of_states_mass_mₑ": 3.0, "effective_density_of_valence_states_at_300_K_per_cm3": 1.3e+20, "distance_to_the_next_valence_band_of_its_spin_eV": 0.0}, "ground_state": {"method": "r²SCAN+rVV10", "program": "dft", "energy_above_hull_meV_per_atom": 0, "magnetic_order": "antiferromagnetic"}, "notes_on_the_results": {"notes": ["The gap of these bands, 1.00 eV, is well under HSE06's, 1.69, so their edges may be other states than the real ones, or have other shapes.", "The magnetic cell is twice as large as the crystal's primitive cell. That folds the bands, so the next band can be the same one, brought from another wavevector.", "The remaining notes are on the crystal's structure and ground state.", "In its magnetic order, a distortion strains the crystal by up to 0.2%, which is averaged out in the structure that is given.", "The ground state's band edges weren't searched for again with spin–orbit coupling, so its gap with that may be too wide."]}, "run_times": {"this_property": ["r²SCAN+rVV10 single point with band energies, 7 runs (18 atoms, 64 k-points, spin-polarised): from 11 s (bands at 1 k-point) to 3.9 min (bands at 128 k-points) on 16 vCPUs, summing to 12 min.", "BoltzTraP2, band interpolation and Boltzmann transport (18 atoms, 22 bands, 441 irreducible k-points): 9 s on 4 vCPUs (Intel Xeon).", "Together these used 3.2 vCPU-hours."]}}